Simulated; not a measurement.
{"formula": "Zr4Ti2In3C3", "space_group": "C2/c", "property": "relaxed structure and formation energy", "method": {"name": "r²SCAN", "program": "dft", "known_error": "On alloys and other crystals with few anions or none in our tests, it missed measured formation enthalpies by 0.05 eV per atom and volumes by 1.5% on average. Its competing phases and elements may have used any of our builds. Put on one zero, their energies agreed within 0.13 meV per atom in nine of ten, but about one magnetic run in fifty ended in another state."}, "notes": ["A learned potential took the relaxation's first steps, and DFT finished it. No distortion of lower symmetry was looked for, except any that an order of spins or orbitals brings, so the crystal may be unstable against one.", "The hull is built from a list of measured and predicted phases of these elements, in the same method. Most of those were relaxed by a learned potential and then loosely by DFT, which in a few left the potential's cell as it was.", "In our tests the cohesive energies of 22 transition metals missed by 0.4 eV per atom on average, and a compound carries its elements' errors in proportion.", "The states at the Fermi level are averaged over about 0.1 eV.", "A label such as Zr1 counts that element's sites, in the structure's order.", "Our list of phases has no other structure of this formula, so none was compared."], "values": {"formation_energy_eV_per_atom": -0.797, "energy_above_hull_meV_per_atom": 22, "cohesive_energy_eV_per_atom": 5.98, "band_gap_eV": 0.0, "states_at_fermi_level_per_eV_per_atom": 0.27, "unenhanced_sommerfeld_coefficient_mJ_per_K2_per_mol_of_atoms": 0.64, "density_g_per_cm3": 6.74, "volume_Å3_per_atom": 17.26, "magnetic_order": "none", "dimensions_of_bonding": 3, "is_polar": false, "nearest_neighbours_Å": {"Ti–C": 2.15, "Zr–C": 2.27, "In–In": 3.09}, "neighbours": {"Zr1 and Zr2": "3 C at 2.27 to 2.30 Å, 4 Ti at 3.02 to 3.31 Å, 3 In at 3.12 to 3.13 Å and 5 Zr at 3.13 to 3.31 Å", "Ti": "3 C (2 at 2.15 and 1 at 2.18 Å), 1 Ti at 2.91 Å, 8 Zr (2 at 3.02, 4 at 3.28 and 2 at 3.31 Å) and 3 In (1 at 3.14 and 2 at 3.15 Å)", "In1 and In2": "6 In at 3.09 to 3.39 Å, 4 Zr at 3.12 to 3.13 Å and 2 Ti at 3.14 to 3.15 Å [anticuboctahedron]", "C1": "2 Ti at 2.18 Å and 4 Zr (2 at 2.27 and 2 at 2.28 Å) [CTi₂Zr₄ octahedron, angles 85 to 95°]", "C2": "2 Ti at 2.15 Å and 4 Zr (2 at 2.28 and 2 at 2.30 Å) [CTi₂Zr₄ octahedron, angles 85 to 97°]"}, "lowest_mixture_of_other_formulas": [{"formula": "Zr2InC", "space_group": "P6_3/mmc", "share_of_atoms": 0.667, "formation_energy_eV_per_atom": -0.832, "structure_is_from": "the Materials Project"}, {"formula": "Ti2InC", "space_group": "P6_3/mmc", "share_of_atoms": 0.333, "formation_energy_eV_per_atom": -0.794, "structure_is_from": "the Materials Project"}], "energy_above_that_mixture_meV_per_atom": 22}, "structure": {"cell": {"a": 9.868, "b": 5.696, "c": 15.105, "beta": 102.57}, "sites": [["Zr", "8f", 0.1117, 0.0814, 0.0846], ["Zr", "8f", 0.2208, 0.0841, 0.4154], ["Ti", "8f", 0.0594, 0.4159, 0.9258], ["In", "4e", 0, 0.8965, 0.25], ["In", "8f", 0.1567, 0.4264, 0.2495], ["C", "4c", 0.25, 0.25, 0], ["C", "8f", 0.0804, 0.2587, 0.5]], "relaxed_in": "r²SCAN", "before_relaxation": {"source": "a calculated one from the Open Quantum Materials Database", "space_group": "C2/c", "cell": {"a": 9.897, "b": 5.714, "c": 15.168, "beta": 102.59}, "sites": [["Zr", "8f", 0.1118, 0.0813, 0.0844], ["Zr", "8f", 0.2208, 0.084, 0.4156], ["Ti", "8f", 0.0594, 0.416, 0.9261], ["In", "4e", 0, 0.8964, 0.25], ["In", "8f", 0.1572, 0.4247, 0.2494], ["C", "4c", 0.25, 0.25, 0], ["C", "8f", 0.0805, 0.2585, 0.5]]}}, "notes_on_the_results": {"notes": ["Through its 3 C, each Zr shares edges with 2 Zr and 1 Ti, and corners with 5 Zr (Zr–C–Zr 91 to 180°) and 4 Ti. Through its 3 C, Ti shares edges with 2 Zr and 1 Ti, and corners with 8 Zr and 1 Ti (Ti–C–Ti 180°). That count leaves out In.", "The formation energy is relative to ω-Zr (lower in r²SCAN than its usual form), ω-Ti (lower in r²SCAN than its usual form), tetragonal In and graphite.", "No lower state came from starting with parallel or opposed spins."]}, "run_times": {"relaxation_and_ground_state": ["The learned potential PET-MAD, first guess at the structure, which DFT may not use (24 atoms): 10 s on 4 vCPUs (AMD EPYC).", "r²SCAN single point (24 atoms, 24 k-points, spin-polarised): 25 s on 4 vCPUs (Intel Xeon).", "r²SCAN single point, 12 runs: from 15 s (24 atoms, 72 k-points, light settings) to 59 s (24 atoms, 72 k-points, spin-polarised, light settings) on 16 vCPUs (Intel Xeon), summing to 6.8 min.", "r²SCAN relaxation (24 atoms, 98 k-points, 5 steps): 41 s on 16 vCPUs (Intel Xeon).", "r²SCAN single point with band energies (24 atoms, 120 k-points, bands at 164 k-points): 66 s on 16 vCPUs (Intel Xeon).", "Together these used 2.3 vCPU-hours."]}}